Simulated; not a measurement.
{"formula": "Cs2NaLuI6", "space_group": "Fm-3m", "property": "spin–orbit splittings at the band edges", "method": {"name": "r²SCAN with spin–orbit coupling", "program": "dft", "known_error": "In our tests on 11 semiconductors with no atom heavier than tellurium, r²SCAN's split-off energies were typically 5% under the measured ones (in Carrier and Wei, arXiv:cond-mat/0403409), while its gaps are usually too narrow, and its spin splittings have had only one test against measurement (Sakano et al., arXiv:1205.3005)."}, "notes": ["The bands, and so the gap, were made self-consistent with spin–orbit coupling, with no atom moved.", "The crystal has an inversion, which with time reversal keeps every level twofold, so no band's spins are split.", "The remaining notes are on the crystal's structure and ground state.", "The gap of a halide in r²SCAN+rVV10 is typically 25 to 35% too narrow, by our tests.", "With spin–orbit coupling a gap in r²SCAN+rVV10 is usually too narrow, so it needn't be nearer the real one than the gap without."], "values": {"r²SCAN_gap_without_the_coupling_eV": 3.81, "r²SCAN_gap_with_the_coupling_eV": 3.56, "valence_top_at": "Γ", "conduction_bottom_at": "Γ", "valence_spin_splitting_meV": 0, "valence_spin_splitting_coefficient_α_eV_Å": 0, "conduction_spin_splitting_meV": 0, "conduction_spin_splitting_coefficient_α_eV_Å": 0}, "structure": {"cell": {"a": 12.016}, "sites": [["Cs", "8c", 0.25, 0.25, 0.25], ["Na", "4a", 0, 0, 0], ["Lu", "4b", 0.5, 0.5, 0.5], ["I", "24e", 0.255, 0, 0]], "relaxed_in": "r²SCAN+rVV10", "starting_structure": "a guess, made by putting other elements into another crystal's structure, and relaxing or resizing it with learned potentials"}, "ground_state": {"method": "r²SCAN+rVV10", "program": "dft", "energy_above_hull_meV_per_atom": 11, "magnetic_order": "none"}, "notes_on_the_results": {"notes": ["Without the coupling, the valence edge at Γ is a threefold level. With it, the second pair of levels there lies under 1 meV lower than the first, and the third 134 meV lower. The closest fit to one threefold level has a split-off energy of 134 meV. That doesn't count as a value, since without the coupling another level lies only 273 meV beyond it, and may be among those pairs.", "Without the coupling, the conduction edge at Γ is a threefold level. With it, the second pair of levels there lies under 1 meV higher than the first, and the third 168 meV higher. The closest fit to one threefold level has a split-off energy of 168 meV, with the reverse of the coupling's sign in p orbitals. That doesn't count as a value, since without the coupling another level lies 647 meV higher, and the coupling here may be strong enough to mingle the two."]}, "run_times": {"this_property": ["r²SCAN single point, 2 runs (10 atoms): 6 s (3×3×3 k-mesh) and 11 s (5×5×5 k-mesh) on 4 vCPUs.", "r²SCAN single point with band energies, 2 runs (10 atoms, 3×3×3 k-mesh): 6 s (bands at 2 k-points) and 13 s (bands at 22 k-points) on 4 vCPUs (AMD EPYC).", "r²SCAN+SOC single point with band energies (10 atoms, 3×3×3 k-mesh, with a search for the band edges over many further k-points): 14 s on 16 vCPUs (Intel Xeon).", "Together these used 6.1 vCPU-minutes."]}}